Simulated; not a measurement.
{"formula": "BaCaF4", "space_group": "I4_1/amd", "property": "band gap under pressure", "method": {"name": "r²SCAN, from cells of slightly less and more volume with the shape and atoms relaxed, at 0 K", "program": "dft", "known_error": "In our tests of r²SCAN on nine mostly stiff crystals without moments, the gap's dE/d ln V was on average 1.0 eV from the measured one and its dE/dP 7 meV per GPa, though a soft crystal's error per GPa can be many times that."}, "notes": ["The remaining notes are on the crystal's structure and ground state.", "The gap of a halide in r²SCAN is typically 25 to 35% too narrow, by our tests."], "structure": {"origin_choice": 2, "cell": {"a": 5.881, "c": 11.433}, "sites": [["Ba", "4a", 0, 0.75, 0.125], ["Ca", "4b", 0, 0.25, 0.375], ["F", "16f", 0.2796, 0, 0]], "relaxed_in": "r²SCAN", "starting_structure": "a calculated one from the Alexandria database"}, "values": {"gap_slope_with_pressure_meV_per_GPa": 53.7, "gap_slope_with_log_volume_eV": -3.87, "least_direct_gap_slope_with_log_volume_eV": -4.97, "hydrostatic_bulk_modulus_GPa": 72.0}, "ground_state": {"method": "r²SCAN", "program": "dft", "energy_above_hull_meV_per_atom": 55, "band_gap_eV": 7.38, "magnetic_order": "none"}, "notes_on_the_results": {"notes": ["With 2% less and more volume (steps of 0.02 in ln V), and the shape and atoms relaxed, the pressure changes by +1.51 and −1.37 GPa, which is a bulk modulus of 72.0 GPa. Each 1% of volume changes a by 0.30% and c by 0.40%.", "The r²SCAN gap changes by +77 meV when squeezed and by −78 meV when stretched, so dE/d ln V is −3.87 eV and dE/dP is 53.7 meV per GPa.", "The least direct gap changes by +100 meV when squeezed and by −99 meV when stretched, so its dE/d ln V is −4.97 eV and its dE/dP is 69.1 meV per GPa."]}, "run_times": {"this_property": ["r²SCAN relaxation in a fixed cell, 5 runs (12 atoms, 200 k-points): from 5 s (3 steps) to 15 s (2 steps) on 16 vCPUs, summing to 41 s.", "r²SCAN single point with band energies, 3 runs (12 atoms, 75 k-points, bands at 38 k-points): 8 s each on 4 vCPUs (AMD EPYC), summing to 24 s.", "Together these used 13 vCPU-minutes."]}}